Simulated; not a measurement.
{"title": "Diffusion of Sc through Ti₂AlC, by Al vacancies", "series": ["Guests in Ti₂AlC, on the Al site", "Sc in conducting carbides, on a metal's site"], "method": "Plane-wave PAW DFT in our DFT code, in a neutral periodic cell of the ideal crystal, of fixed size, at 0 K, with no zero-point energy or spin–orbit coupling. The learned potential PET-OMat-S 1.0 proposed starting structures, and gives none of the values. r²SCAN relaxed them with quicker settings: a 2×2×2 k-mesh, a smearing of 0.2 eV, coarser grids, larger cores for a host's late metals, and plane waves that fade out around 390 eV. r²SCAN's energies are single points at those structures, on a 6×6×5 mesh (interpolated from a coarser one) with that cutoff at 390 eV and a search for lower electronic and magnetic states, and are extrapolated from a smearing of 0.1 eV to none. PBEsol, RPBE and optB86b-vdW gave single points on the coarse mesh, with spin only where r²SCAN has moments and with those structures stretched to each one's own lattice, and take r²SCAN's correction for the mesh.", "search": "The potential found 9 forms and tried 38 paths between them. r²SCAN then made 6 relaxations, screened the saddles that could matter by single points, and made 5 climbing-image elastic bands, from bent starts. No saddle's vibrations were calculated. The search allows one vacancy, within 6.1 Å of the guest, and at most one host atom on a wrong site, so it leaves out clusters of vacancies. This is diffusion through the perfect lattice, while in a real film grain boundaries are often much faster.", "definitions": "The migration barrier is the highest saddle of the lowest path found on which the guest can travel without end, over the defect's lowest form. The pair has to travel as a whole, so the vacancy must also get round the guest, or leave it and come back. A binding energy is positive where the two attract. The activation energies are the highest saddle over the lone guest on its site, with and without the cost of making the vacancy, and hold at low temperature while few guests are paired. But where a vacancy costs less than the binding energy, most guests on these sites are paired in equilibrium, so the one with equilibrium vacancies counts from the pair, and equals the migration barrier. Clusters aren't allowed for. A guest that prefers another sort of site has to pay that difference too. A removed host atom joins its own pure element (hexagonal close-packed Ti; face-centred cubic Al; diamond), so energies for different sites aren't for one equilibrium. A relaxation volume is by how much the defect would swell the crystal at a fixed shape (which the bulk modulus also assumes), and directions are on the conventional cell's three axes.", "known_errors": "Against measurements, the main method's activation energies with equilibrium vacancies, taken at a pure element's chemical potential or midway between the two and not at these records' narrower limits, were 51% off on average (2.25 eV, and at worst 101% too high, for Mo in MoSi₂) for 10 cases in TiC, ZrC, NbC, NiAl, MoSi₂, TiSi₂, CoSi₂ and TiN, and 9 were too high. That misses our mark for the values. The other functionals erred alike. The cell's size and the search's limits explain a part. The rest, which wasn't tested, is probably that real samples are off stoichiometry, and diffuse by clusters of defects or along boundaries. So diffusion in a real film may be many decades faster. The barrier wasn't checked apart from the other terms. In tests, a final mesh 1.6 times as dense moved 9 barriers by 0.01 eV on average (0.4% of their size, and 0.03 eV at most), and 21 vacancies' formation energies by 0.03 eV on average (1.4% of their size, and 0.13 eV at most). Cells of twice the size moved 14 barriers by 0.09 eV on average (3.0% of their size, and 0.39 eV at most), and 12 vacancies' formation energies by 0.07 eV on average (2.3% of their size, and 0.29 eV at most). VASP in our DFT code's place moved 7 barriers by 0.01 eV on average (0.3% of their size, and 0.02 eV at most), and 4 vacancies' formation energies by 0.01 eV on average (0.3% of their size, and 0.02 eV at most). The search can miss a lower path or form. Of 53 routes that a test searched again, twice as hard and with other potentials, 4 ended with a saddle or a resting form over 0.1 eV lower, and 2 with one that much higher, by up to 23% of the barrier. Binding energies are less sure in proportion. The denser mesh moved 7 of them by 0.03 eV on average (9% of their size, and 0.06 eV at most), and the larger cells moved 10 by 0.04 eV (10%, and 0.14 eV at most).", "doubts": ["Some of these results are doubtful; see the notes after them."], "host": {"name": "Ti₂AlC", "structure": "layered MAX phase", "space_group": "P6_3/mmc (194)", "r²SCAN lattice constants, Å": [3.055, 3.055, 13.717], "r²SCAN bulk modulus, GPa": 147, "supercell": "128 sites, at least 12.22 Å from their images", "formation energy, eV per atom": {"r²SCAN": -0.83, "PBEsol": -0.77, "RPBE": -0.74, "optB86b-vdW": -0.77}, "r²SCAN mean Bader charges, e": {"Ti": 1.45, "Al": -0.82, "C": -2.07}}, "values": {"migration barrier, eV": {"r²SCAN": 1.0, "PBEsol": 0.99, "RPBE": 0.96, "optB86b-vdW": 0.96}, "vacancy's formation energy, eV": {"against pure Al": {"r²SCAN": 3.05, "PBEsol": 3.01, "RPBE": 2.76, "optB86b-vdW": 3.0}}, "activation energy with equilibrium vacancies, eV": {"against pure Al": {"r²SCAN": 4.05, "PBEsol": 4.0, "RPBE": 3.7, "optB86b-vdW": 3.95}}, "binding energy of the lowest pair, eV": {"r²SCAN": 0.0, "PBEsol": 0.01, "RPBE": 0.01, "optB86b-vdW": 0.0}, "activation energy at a fixed concentration of vacancies, eV": {"r²SCAN": 1.01, "PBEsol": 0.98, "RPBE": 0.94, "optB86b-vdW": 0.95}, "r²SCAN binding energy of a pair 5.29 Å apart, eV": 0.0, "the path's highest hop that moves the guest": {"in which": "the guest moves 3.01 Å", "its top over the lowest pair, eV": {"r²SCAN": 0.82, "PBEsol": 0.7, "RPBE": 0.74, "optB86b-vdW": 0.68}}, "directions": "That barrier is for travel within the (0 0 1) plane or any equivalent. No way in all three dimensions was established. A vacancy that goes further than 6.1 Å from the guest wasn't tried, and might open more directions at that barrier.", "agreement": "r²SCAN, PBEsol, RPBE and optB86b-vdW put the migration barrier from 0.96 to 1.00 eV, a spread of 4% of r²SCAN's value."}, "rates": {"about": "Each is log₁₀ of a rate in s⁻¹, as ν exp(−E/kT) with that functional's energy. ν is 4.1 THz, the frequency in a sine-shaped well of the limiting hop's r²SCAN height, length and mass. That leaves out the entropy and the number of equivalent hops, which can add two or more decades, and an error of 0.1 eV is 0.75 decades at 400 °C.", "one pair's passages over the highest saddle": {"100 °C": {"r²SCAN": -0.9, "PBEsol": -0.7, "RPBE": -0.3, "optB86b-vdW": -0.3}, "400 °C": {"r²SCAN": 5.1, "PBEsol": 5.2, "RPBE": 5.5, "optB86b-vdW": 5.5}, "800 °C": {"r²SCAN": 7.9, "PBEsol": 8.0, "RPBE": 8.1, "optB86b-vdW": 8.1}}}, "the lowest form, in r²SCAN": {"form": "The guest is on a site of Al, 0.01 Å from its centre. Empty site: Al (5.3 Å from the guest).", "guest's nearest atoms' distances, Å": {"Ti": [2.93, 2.94, 2.94, 2.94, 2.95, 2.95], "Al": [3.06, 3.06, 3.07, 3.07, 3.08, 3.08]}, "guest's Bader charge, e": 0.86, "guest's Bader volume, Å³": 15.0, "guest's moment, μB": 0.24, "relaxation volume, Å³": 5.8, "atoms around the guest (x y z from it, Å)": "Ti -1.55 -0.87 2.33; Ti 1.55 -0.87 2.33; Ti -1.55 -0.87 -2.34; Ti 1.55 -0.87 -2.34; Ti 0.00 1.79 2.34; Ti 0.00 1.79 -2.34; Al -1.63 -2.59 0.00; Al 1.63 -2.59 0.00; Al -1.49 2.68 0.00; Al 1.50 2.68 0.00; Al -3.08 -0.02 0.00; Al 3.08 -0.01 0.00"}, "the highest saddle, in r²SCAN": {"on a hop in which": "an atom of Al moves 3.22 Å", "that atom's nearest atoms' distances, Å": {"Al": [2.59, 2.98], "Ti": [2.68, 2.69, 3.03, 3.04, 3.09, 3.09]}, "guest's nearest atoms' distances, Å": {"Ti": [2.91, 2.91, 2.93, 2.93, 2.98, 2.98], "Al": [3.04, 3.09, 3.09, 3.1, 3.11]}, "guest's Bader charge, e": 0.79, "guest's Bader volume, Å³": 16.1, "guest's moment, μB": 0.35, "relaxation volume, Å³": 7.8, "atoms around the guest (x y z from it, Å)": "Ti 1.52 -0.79 -2.35; Ti 1.52 -0.79 2.35; Ti -1.56 -0.81 2.34; Ti -1.56 -0.80 -2.34; Ti -0.02 1.86 2.33; Ti -0.02 1.86 -2.34; Al -1.57 -2.61 0.00; Al -1.49 2.70 0.00; Al -3.09 0.04 0.00; Al 3.10 0.08 0.00; Al 1.47 2.74 0.00"}, "path": {"about": "Energies here are r²SCAN's with the quicker settings, over form A, which is the lowest with the final ones. These hops can be repeated without end, and each round advances the guest by 2.65 Å along [2 1 0] on average.", "forms": {"A": {"energy, eV": 0.0, "form": "The guest is on a site of Al, 0.01 Å from its centre. Empty site: Al (5.3 Å from the guest)."}, "B": {"energy, eV": 0.13, "form": "The guest is on a site of Al, 0.02 Å from its centre. Empty site: Al (3.0 Å from the guest)."}}, "hops": [{"from": "A", "to": "B", "in which": "an atom of Al moves 3.22 Å", "top, eV": 1.0}, {"from": "B", "to": "B", "in which": "the guest moves 3.01 Å", "top, eV": 0.76}, {"from": "B", "to": "B", "in which": "an atom of Al moves 3.01 Å", "top, eV": 0.71}, {"from": "B", "to": "A", "in which": "an atom of Al moves 3.22 Å", "top, eV": 1.0}]}, "notes_on_the_results": {"doubts": ["The final run for another saddle fell 0.11 eV into another electronic or magnetic state, and the atoms weren't relaxed again."]}, "run_times": ["r²SCAN relaxation of the perfect supercell, in our DFT code (128 atoms): 74 s on 16 vCPUs (AMD EPYC).", "r²SCAN single points at the full cutoff, on the fine mesh with a search for lower electronic states, and on the coarse mesh, in our DFT code, 2 runs (127 to 128 atoms): 352 to 357 s each on 32 vCPUs (AMD EPYC).", "single points in PBEsol, RPBE, optB86b-vdW, in our DFT code, 2 runs (127 to 128 atoms): 167 to 175 s each on 8 vCPUs (AMD EPYC).", "relaxations of a reference crystal or molecule in each functional, in our DFT code, 10 runs (1 to 8 atoms): 4 to 49 s each on 8 vCPUs (AMD EPYC, Intel Xeon).", "a search for forms and paths with the learned potential PET-OMat-S 1.0, which only proposes structures (127 atoms): 359 s on 8 vCPUs (Intel Xeon).", "a stretch of the search for the lowest path, which is many r²SCAN relaxations and elastic bands, in our DFT code (127 atoms): 90 s on one H100.", "r²SCAN single points at the full cutoff, on the fine mesh with a search for lower electronic states, and on the coarse mesh, in our DFT code, 7 runs (127 to 128 atoms): 49 to 158 s each on one H100.", "single points in PBEsol, RPBE, optB86b-vdW, in our DFT code, 2 runs (127 to 128 atoms): 27 to 137 s each on one H100.", "a search for single sites' forms with the learned potential PET-OMat-S 1.0, which only proposes structures, 2 runs (127 to 128 atoms): 74 to 171 s each on 4 vCPUs (AMD EPYC, Intel Xeon).", "r²SCAN relaxations of one site, in our DFT code, 2 runs (127 to 128 atoms): 98 to 116 s each on 8 vCPUs (AMD EPYC, AMD EPYC 9755)."]}